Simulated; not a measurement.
{"formula": "HfMnGe", "space_group": "Pnma", "property": "altermagnetism and spin splitting", "method": {"name": "r²SCAN", "program": "dft", "known_error": "Its classing of a given order agreed with a second analysis for all 137 antiferromagnets in our tests, so it is as sure as the calculated order and structure."}, "notes": ["In the calculated order, spins are opposed in all of the Mn–Mn pairs at 2.87 Å and in none at 3.87 Å. The real crystal's pattern can be another.", "The values leave out spin–orbit coupling.", "The remaining notes are on the crystal's structure and ground state.", "r²SCAN can give a metal moments that are too large, or that the real one lacks, and can choose the wrong order.", "r²SCAN's large moments on Mn made several metals' volumes over 5% too large in our tests."], "caution": "The crystal's structure or ground state is in some doubt; see the notes after the results.", "values": {"is_altermagnet": false, "largest_spin_moment_within_a_sphere_μB": 3.31, "best_other_order_less_best_altermagnet_meV_per_magnetic_atom": -38}, "structure": {"cell": {"a": 6.55, "b": 3.872, "c": 7.801}, "sites": [["Hf", "4c", 0.0273, 0.25, 0.1749], ["Mn", "4c", 0.1452, 0.25, 0.5599], ["Ge", "4c", 0.2673, 0.25, 0.8698]], "relaxed_in": "r²SCAN", "starting_structure": "a calculated one from the Open Quantum Materials Database"}, "ground_state": {"method": "r²SCAN", "program": "dft", "energy_above_hull_meV_per_atom": 9, "magnetic_order": "antiferromagnetic"}, "notes_on_the_results": {"notes": ["It isn't an altermagnet, since an inversion takes one spin's atoms to the other's, which makes the two spins' bands the same at every k-point. Of the orders that were searched, the best altermagnet lies 38 meV per Mn higher. That compares the best order of each sort on the structure and k-points of the search's rougher runs, and so leaves out what each gains by relaxing.", "The remaining notes are on the crystal's structure and ground state.", "The crystal lies 9 meV per atom above another structure of this formula, one from the Materials Project in space group P-62m.", "Against the structure on which the magnetic orders were first compared, the lowest one's relaxation strains the crystal by up to 2.3% and shifts atoms by up to 0.09 Å."]}}